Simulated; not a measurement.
{"formula": "Sr(OH)Cl·4H2O", "space_group": "P-1", "property": "infrared spectrum", "method": {"name": "r²SCAN+rVV10, from the harmonic vibrations at Γ and the Born charges, with the response to a field in r²SCAN", "program": "dft", "known_error": "In our tests of r²SCAN on 200 measured infrared and Raman lines of 41 crystals, half of the frequencies were within 1.6% and nine in ten within 7%, soft ones worst, but no intensity was compared with a measurement."}, "notes": ["By symmetry, the optical modes are 48Ag, seen in Raman spectra alone; and 45Au, seen in infrared spectra alone.", "Only a few kinds of bond are examined in naming a mode's motion, so it may also stretch others.", "The lines are at their harmonic, transverse frequencies. Stability away from Γ wasn't calculated. Intensities are areas, averaged over directions and for a mole of the formula as it's written. A relative one has the largest as 100, and is null where symmetry forbids the line. Only the main shares of the kinetic energy are given.", "The remaining notes are on the crystal's structure and ground state.", "The gap in r²SCAN+rVV10 is typically 20 to 30% too narrow, by our tests."], "caution": "Some of these results are doubtful; see the notes after them.", "values": {"infrared_active_lines": 45, "strongest_line_cm-1": 2650, "its_intensity_km_per_mol": 5014, "total_intensity_km_per_mol": 17268, "highest_polar_longitudinal_frequency_cm-1": 3717, "lines": [{"frequency_cm-1": 66, "symmetry": "Au", "relative_intensity": 2, "raman_active": false, "kinetic_energy": "Cl 79%"}, {"frequency_cm-1": 78, "symmetry": "Ag", "relative_intensity": null, "raman_active": true, "kinetic_energy": "Sr 78%"}, {"frequency_cm-1": 85, "symmetry": "Ag", "relative_intensity": null, "raman_active": true, "kinetic_energy": "Cl 76%, O 21%"}, {"frequency_cm-1": 91, "symmetry": "Ag", "relative_intensity": null, "raman_active": true, "kinetic_energy": "Cl 76%"}, {"frequency_cm-1": 96, "symmetry": "Au", "relative_intensity": 2, "raman_active": false, "kinetic_energy": "Cl 70%, Sr 16%"}, {"frequency_cm-1": 106, "symmetry": "Ag", "relative_intensity": null, "raman_active": true, "kinetic_energy": "O 65%, Cl 17%"}, {"frequency_cm-1": 114, "symmetry": "Ag", "relative_intensity": null, "raman_active": true, "kinetic_energy": "Sr 70%, O 19%"}, {"frequency_cm-1": 127, "symmetry": "Ag", "relative_intensity": null, "raman_active": true, "kinetic_energy": "Sr 73%, O 21%"}, {"frequency_cm-1": 127, "symmetry": "Au", "relative_intensity": 1, "raman_active": false, "kinetic_energy": "O 56%, Sr 28%"}, {"frequency_cm-1": 133, "symmetry": "Ag", "relative_intensity": null, "raman_active": true, "kinetic_energy": "Cl 57%, O 36%"}, {"frequency_cm-1": 138, "symmetry": "Au", "relative_intensity": 2, "raman_active": false, "kinetic_energy": "Sr 40%, Cl 37%, O 20%"}, {"frequency_cm-1": 150, "symmetry": "Ag", "relative_intensity": null, "raman_active": true, "kinetic_energy": "O 77%", "motion": "shifts H₂O groups"}, {"frequency_cm-1": 175, "symmetry": "Ag", "relative_intensity": null, "raman_active": true, "kinetic_energy": "O 84%", "motion": "shifts H₂O groups"}, {"frequency_cm-1": 175, "symmetry": "Au", "relative_intensity": 0, "raman_active": false, "kinetic_energy": "O 70%, Sr 20%", "motion": "shifts H₂O groups"}, {"frequency_cm-1": 179, "symmetry": "Au", "relative_intensity": 0, "raman_active": false, "kinetic_energy": "O 84%", "motion": "shifts H₂O groups"}, {"frequency_cm-1": 190, "symmetry": "Au", "relative_intensity": 0, "raman_active": false, "kinetic_energy": "O 85%", "motion": "shifts H₂O groups"}, {"frequency_cm-1": 193, "symmetry": "Ag", "relative_intensity": null, "raman_active": true, "kinetic_energy": "O 79%"}, {"frequency_cm-1": 205, "symmetry": "Au", "relative_intensity": 0, "raman_active": false, "kinetic_energy": "O 80%", "motion": "shifts H₂O groups"}, {"frequency_cm-1": 205, "symmetry": "Ag", "relative_intensity": null, "raman_active": true, "kinetic_energy": "O 85%", "motion": "shifts H₂O groups"}, {"frequency_cm-1": 207, "symmetry": "Ag", "relative_intensity": null, "raman_active": true, "kinetic_energy": "O 86%", "motion": "shifts H₂O groups"}, {"frequency_cm-1": 213, "symmetry": "Au", "relative_intensity": 0, "raman_active": false, "kinetic_energy": "O 90%", "motion": "shifts H₂O groups"}, {"frequency_cm-1": 213, "symmetry": "Ag", "relative_intensity": null, "raman_active": true, "kinetic_energy": "O 81%", "motion": "shifts H₂O groups"}, {"frequency_cm-1": 222, "symmetry": "Au", "relative_intensity": 0, "raman_active": false, "kinetic_energy": "O 77%", "motion": "shifts H₂O groups"}, {"frequency_cm-1": 227, "symmetry": "Ag", "relative_intensity": null, "raman_active": true, "kinetic_energy": "O 89%", "motion": "shifts H₂O groups"}, {"frequency_cm-1": 228, "symmetry": "Au", "relative_intensity": 0, "raman_active": false, "kinetic_energy": "O 78%", "motion": "shifts H₂O groups"}, {"frequency_cm-1": 237, "symmetry": "Au", "relative_intensity": 0, "raman_active": false, "kinetic_energy": "O 75%, Sr 17%", "motion": "shifts H₂O groups"}, {"frequency_cm-1": 237, "symmetry": "Ag", "relative_intensity": null, "raman_active": true, "kinetic_energy": "O 82%", "motion": "shifts H₂O groups"}, {"frequency_cm-1": 248, "symmetry": "Ag", "relative_intensity": null, "raman_active": true, "kinetic_energy": "O 82%", "motion": "shifts H₂O groups"}, {"frequency_cm-1": 254, "symmetry": "Au", "relative_intensity": 0, "raman_active": false, "kinetic_energy": "O 63%, Cl 22%", "motion": "shifts H₂O groups"}, {"frequency_cm-1": 267, "symmetry": "Ag", "relative_intensity": null, "raman_active": true, "kinetic_energy": "O 79%", "motion": "shifts H₂O groups"}, {"frequency_cm-1": 275, "symmetry": "Au", "relative_intensity": 0, "raman_active": false, "kinetic_energy": "O 80%", "motion": "shifts H₂O groups"}, {"frequency_cm-1": 285, "symmetry": "Au", "relative_intensity": 0, "raman_active": false, "kinetic_energy": "O 91%", "motion": "shifts H₂O groups"}, {"frequency_cm-1": 292, "symmetry": "Ag", "relative_intensity": null, "raman_active": true, "kinetic_energy": "O 80%", "motion": "shifts H₂O groups"}, {"frequency_cm-1": 331, "symmetry": "Au", "relative_intensity": 4, "raman_active": false, "kinetic_energy": "O 88%", "motion": "shifts H₂O groups"}, {"frequency_cm-1": 334, "symmetry": "Ag", "relative_intensity": null, "raman_active": true, "kinetic_energy": "O 89%", "motion": "shifts H₂O groups"}, {"frequency_cm-1": 350, "symmetry": "Au", "relative_intensity": 0, "raman_active": false, "kinetic_energy": "O 87%", "motion": "shifts H₂O groups"}, {"frequency_cm-1": 354, "symmetry": "Ag", "relative_intensity": null, "raman_active": true, "kinetic_energy": "O 88%", "motion": "shifts H₂O groups"}, {"frequency_cm-1": 379, "symmetry": "Au", "relative_intensity": 4, "raman_active": false, "kinetic_energy": "O 89%", "motion": "shifts H₂O groups"}, {"frequency_cm-1": 386, "symmetry": "Ag", "relative_intensity": null, "raman_active": true, "kinetic_energy": "O 87%", "motion": "shifts H₂O groups"}, {"frequency_cm-1": 486, "symmetry": "Ag", "relative_intensity": null, "raman_active": true, "kinetic_energy": "H 91%", "motion": "turns H₂O groups"}, {"frequency_cm-1": 493, "symmetry": "Au", "relative_intensity": 9, "raman_active": false, "kinetic_energy": "H 91%", "motion": "turns H₂O groups"}, {"frequency_cm-1": 516, "symmetry": "Au", "relative_intensity": 8, "raman_active": false, "kinetic_energy": "H 92%", "motion": "turns H₂O groups"}, {"frequency_cm-1": 518, "symmetry": "Ag", "relative_intensity": null, "raman_active": true, "kinetic_energy": "H 94%", "motion": "turns H₂O groups"}, {"frequency_cm-1": 544, "symmetry": "Au", "relative_intensity": 0, "raman_active": false, "kinetic_energy": "H 96%", "motion": "turns H₂O groups"}, {"frequency_cm-1": 563, "symmetry": "Ag", "relative_intensity": null, "raman_active": true, "kinetic_energy": "H 95%", "motion": "turns H₂O groups"}, {"frequency_cm-1": 582, "symmetry": "Ag", "relative_intensity": null, "raman_active": true, "kinetic_energy": "H 94%", "motion": "turns H₂O groups"}, {"frequency_cm-1": 589, "symmetry": "Au", "relative_intensity": 2, "raman_active": false, "kinetic_energy": "H 93%", "motion": "turns OH groups"}, {"frequency_cm-1": 628, "symmetry": "Ag", "relative_intensity": null, "raman_active": true, "kinetic_energy": "H 94%", "motion": "turns H₂O groups"}, {"frequency_cm-1": 646, "symmetry": "Au", "relative_intensity": 2, "raman_active": false, "kinetic_energy": "H 94%", "motion": "turns H₂O groups"}, {"frequency_cm-1": 652, "symmetry": "Ag", "relative_intensity": null, "raman_active": true, "kinetic_energy": "H 95%", "motion": "turns H₂O groups"}, {"frequency_cm-1": 694, "symmetry": "Au", "relative_intensity": 2, "raman_active": false, "kinetic_energy": "H 95%", "motion": "turns H₂O groups"}, {"frequency_cm-1": 711, "symmetry": "Ag", "relative_intensity": null, "raman_active": true, "kinetic_energy": "H 95%"}, {"frequency_cm-1": 716, "symmetry": "Au", "relative_intensity": 8, "raman_active": false, "kinetic_energy": "H 94%", "motion": "turns H₂O groups"}, {"frequency_cm-1": 741, "symmetry": "Ag", "relative_intensity": null, "raman_active": true, "kinetic_energy": "H 95%", "motion": "turns H₂O groups"}, {"frequency_cm-1": 743, "symmetry": "Au", "relative_intensity": 2, "raman_active": false, "kinetic_energy": "H 96%", "motion": "turns H₂O groups"}, {"frequency_cm-1": 786, "symmetry": "Ag", "relative_intensity": null, "raman_active": true, "kinetic_energy": "H 94%", "motion": "turns H₂O groups"}, {"frequency_cm-1": 797, "symmetry": "Au", "relative_intensity": 0, "raman_active": false, "kinetic_energy": "H 94%", "motion": "turns H₂O groups"}, {"frequency_cm-1": 849, "symmetry": "Au", "relative_intensity": 4, "raman_active": false, "kinetic_energy": "H 95%"}, {"frequency_cm-1": 854, "symmetry": "Ag", "relative_intensity": null, "raman_active": true, "kinetic_energy": "H 95%", "motion": "turns OH groups"}, {"frequency_cm-1": 911, "symmetry": "Au", "relative_intensity": 9, "raman_active": false, "kinetic_energy": "H 96%", "motion": "turns H₂O groups"}, {"frequency_cm-1": 912, "symmetry": "Ag", "relative_intensity": null, "raman_active": true, "kinetic_energy": "H 96%", "motion": "turns H₂O groups"}, {"frequency_cm-1": 937, "symmetry": "Au", "relative_intensity": 2, "raman_active": false, "kinetic_energy": "H 95%", "motion": "turns H₂O groups"}, {"frequency_cm-1": 942, "symmetry": "Ag", "relative_intensity": null, "raman_active": true, "kinetic_energy": "H 95%", "motion": "turns H₂O groups"}, {"frequency_cm-1": 1047, "symmetry": "Ag", "relative_intensity": null, "raman_active": true, "kinetic_energy": "H 97%", "motion": "turns H₂O groups"}, {"frequency_cm-1": 1049, "symmetry": "Au", "relative_intensity": 4, "raman_active": false, "kinetic_energy": "H 97%", "motion": "turns H₂O groups"}, {"frequency_cm-1": 1129, "symmetry": "Ag", "relative_intensity": null, "raman_active": true, "kinetic_energy": "H 98%", "motion": "turns H₂O groups"}, {"frequency_cm-1": 1132, "symmetry": "Au", "relative_intensity": 0, "raman_active": false, "kinetic_energy": "H 97%", "motion": "turns H₂O groups"}, {"frequency_cm-1": 1654, "symmetry": "Au", "relative_intensity": 2, "raman_active": false, "kinetic_energy": "H 94%", "motion": "bends H₂O groups"}, {"frequency_cm-1": 1660, "symmetry": "Ag", "relative_intensity": null, "raman_active": true, "kinetic_energy": "H 94%", "motion": "bends H₂O groups"}, {"frequency_cm-1": 1666, "symmetry": "Au", "relative_intensity": 2, "raman_active": false, "kinetic_energy": "H 94%", "motion": "bends H₂O groups"}, {"frequency_cm-1": 1682, "symmetry": "Ag", "relative_intensity": null, "raman_active": true, "kinetic_energy": "H 94%", "motion": "bends H₂O groups"}, {"frequency_cm-1": 1694, "symmetry": "Ag", "relative_intensity": null, "raman_active": true, "kinetic_energy": "H 95%", "motion": "bends H₂O groups"}, {"frequency_cm-1": 1700, "symmetry": "Au", "relative_intensity": 0, "raman_active": false, "kinetic_energy": "H 95%", "motion": "bends H₂O groups"}, {"frequency_cm-1": 1715, "symmetry": "Ag", "relative_intensity": null, "raman_active": true, "kinetic_energy": "H 94%", "motion": "bends H₂O groups"}, {"frequency_cm-1": 1718, "symmetry": "Au", "relative_intensity": 1, "raman_active": false, "kinetic_energy": "H 94%", "motion": "bends H₂O groups"}, {"frequency_cm-1": 2637, "symmetry": "Ag", "relative_intensity": null, "raman_active": true, "kinetic_energy": "H 93%", "motion": "stretches O–H"}, {"frequency_cm-1": 2650, "symmetry": "Au", "relative_intensity": 100, "raman_active": false, "kinetic_energy": "H 93%", "motion": "stretches O–H"}, {"frequency_cm-1": 2807, "symmetry": "Au", "relative_intensity": 27, "raman_active": false, "kinetic_energy": "H 93%", "motion": "stretches O–H"}, {"frequency_cm-1": 2817, "symmetry": "Ag", "relative_intensity": null, "raman_active": true, "kinetic_energy": "H 93%", "motion": "stretches O–H"}, {"frequency_cm-1": 2994, "symmetry": "Ag", "relative_intensity": null, "raman_active": true, "kinetic_energy": "H 94%", "motion": "stretches O–H"}, {"frequency_cm-1": 3002, "symmetry": "Au", "relative_intensity": 53, "raman_active": false, "kinetic_energy": "H 94%", "motion": "stretches O–H"}, {"frequency_cm-1": 3135, "symmetry": "Au", "relative_intensity": 33, "raman_active": false, "kinetic_energy": "H 94%", "motion": "stretches O–H"}, {"frequency_cm-1": 3137, "symmetry": "Ag", "relative_intensity": null, "raman_active": true, "kinetic_energy": "H 94%", "motion": "stretches O–H"}, {"frequency_cm-1": 3486, "symmetry": "Au", "relative_intensity": 15, "raman_active": false, "kinetic_energy": "H 94%", "motion": "stretches O–H"}, {"frequency_cm-1": 3487, "symmetry": "Ag", "relative_intensity": null, "raman_active": true, "kinetic_energy": "H 94%", "motion": "stretches O–H"}, {"frequency_cm-1": 3567, "symmetry": "Au", "relative_intensity": 12, "raman_active": false, "kinetic_energy": "H 94%", "motion": "stretches O–H"}, {"frequency_cm-1": 3570, "symmetry": "Ag", "relative_intensity": null, "raman_active": true, "kinetic_energy": "H 94%", "motion": "stretches O–H"}, {"frequency_cm-1": 3633, "symmetry": "Au", "relative_intensity": 11, "raman_active": false, "kinetic_energy": "H 94%", "motion": "stretches O–H"}, {"frequency_cm-1": 3635, "symmetry": "Ag", "relative_intensity": null, "raman_active": true, "kinetic_energy": "H 94%", "motion": "stretches O–H"}, {"frequency_cm-1": 3660, "symmetry": "Au", "relative_intensity": 12, "raman_active": false, "kinetic_energy": "H 94%", "motion": "stretches O–H"}, {"frequency_cm-1": 3665, "symmetry": "Ag", "relative_intensity": null, "raman_active": true, "kinetic_energy": "H 94%", "motion": "stretches O–H"}, {"frequency_cm-1": 3714, "symmetry": "Au", "relative_intensity": 3, "raman_active": false, "kinetic_energy": "H 94%", "motion": "stretches O–H"}, {"frequency_cm-1": 3714, "symmetry": "Ag", "relative_intensity": null, "raman_active": true, "kinetic_energy": "H 94%", "motion": "stretches O–H"}]}, "structure": {"cell": {"a": 5.94, "b": 7.181, "c": 7.618, "alpha": 89.89, "beta": 72.02, "gamma": 88.76}, "sites": [["Sr", "2i", 0.1729, 0.4488, 0.2158], ["O", "2i", 0.1449, 0.6656, 0.9354], ["O", "2i", 0.1786, 0.669, 0.4989], ["O", "2i", 0.1943, 0.3123, 0.6844], ["O", "2i", 0.4611, 0.3272, 0.903], ["O", "2i", 0.4789, 0.2997, 0.351], ["H", "2i", 0.1123, 0.7931, 0.9797], ["H", "2i", 0.1179, 0.1914, 0.7033], ["H", "2i", 0.153, 0.7935, 0.4576], ["H", "2i", 0.2947, 0.674, 0.8275], ["H", "2i", 0.3053, 0.3112, 0.5523], ["H", "2i", 0.3152, 0.682, 0.5501], ["H", "2i", 0.365, 0.3193, 0.8169], ["H", "2i", 0.4626, 0.7952, 0.1031], ["H", "2i", 0.4549, 0.1701, 0.3283], ["Cl", "2i", 0.1633, 0.0084, 0.2125]], "relaxed_in": "r²SCAN+rVV10", "starting_structure": "a calculated one from the Materials Project"}, "ground_state": {"method": "r²SCAN+rVV10", "program": "dft", "energy_above_hull_meV_per_atom": 0, "magnetic_order": "none"}, "notes_on_the_results": {"notes": ["The Born charges, as means over directions and each element's atoms, are 2.41 for Sr, −1.31 for O, 0.59 for H and −1.18 for Cl. A line's dipole needn't follow from the mean Born charges, since their principal values run from −2.04 to −0.82 for O and from 0.17 to 1.79 for H.", "A proton lies in a short hydrogen bond, which harmonic vibrations describe poorly."]}, "run_times": {"this_property": ["r²SCAN+rVV10 finite-difference Γ-point phonons with their ground state (32 atoms, 36 k-points): 8.5 min on 16 vCPUs (Intel Xeon).", "r²SCAN DFPT permittivity and Born charges with their ground state (32 atoms, 36 k-points, further k-points of its own for the field's response): 15 s on 16 vCPUs (Intel Xeon).", "Together these used 2.3 vCPU-hours."]}}